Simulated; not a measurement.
{"formula": "ZnTcF6", "space_group": "R-3", "property": "band gap", "method": {"name": "HSE06, without phonons or spin–orbit coupling", "program": "dft", "known_error": "In our one test on a magnet of a 4d or 5d metal HSE06's gap was about 2 eV wider than the measured one, and in 44 magnetic insulators of 3d metals it missed by 0.7 eV on average."}, "notes": ["The least direct gap is taken within one spin.", "Excitations within a partly filled d shell can absorb light far below this gap.", "Coordinates of k are in the reciprocal axes of the conventional cell.", "The remaining notes are on the crystal's structure and ground state.", "r²SCAN can choose the wrong magnetic order, or give one to a crystal that really has none."], "caution": "The crystal's structure or ground state is in some doubt; see the notes after the results.", "structure": {"cell": {"a": 5.076, "c": 13.815}, "sites": [["Zn", "3a", 0, 0, 0], ["Tc", "3b", 0, 0, 0.5], ["F", "18f", 0.0073, 0.372, 0.2484]], "relaxed_in": "r²SCAN", "starting_structure": "a calculated one from the Alexandria database"}, "values": {"band_gap_eV": 4.19, "gap_type": "between opposite spins", "valence_top_at": "zone-boundary point k = (0, 0.5, 1)", "conduction_bottom_at": "zone-boundary point k = (0, 0.5, 1)", "least_direct_gap_eV": 5.09, "least_direct_gap_at": "zone-boundary point k = (0, 0.5, 1)"}, "ground_state": {"method": "r²SCAN", "program": "dft", "energy_above_hull_meV_per_atom": 0, "band_gap_eV": 2.57, "magnetic_order": "ferromagnetic", "kind_of_order_is_decided_in_this_method": false}, "notes_on_the_results": {"notes": ["The valence top is in the majority spin, and the conduction bottom in the other.", "The remaining notes are on the crystal's structure and ground state.", "The magnetic order is undecided, since the lowest states are too close to rank with confidence.", "The gap depends on the order: in r²SCAN and on the same k-points, another state, with opposed spins and no net moment, has a gap that is 0.12 eV wider."]}, "run_times": {"this_property": ["HSE06 single point (8 atoms, 4×4×4 k-mesh, spin-polarised): 12 s on 16 vCPUs (Intel Xeon)."]}}